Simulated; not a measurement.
{"material": "amorphous Al₆₃Si₃₇ oxide", "family": "silicate glasses and oxynitrides", "design": {"base": "Al", "second": "Si", "second_percent": 37, "third": null, "third_percent": 0, "fourth": null, "fourth_percent": 0, "nitrogen": 0}, "nominal_atomic_percent": {"Al": 23.46, "O": 62.76, "Si": 13.78}, "method": "One cell of this glass, which learned potentials quenched from the melt and DFT then relaxed. One cell's values scatter about the glass's. Springs kept the hot anions from pairing. So fast a quench leaves more disorder than a real glass has, and the composition may really crystallise or unmix. VASP then calculated the cells in r²SCAN+rVV10 at one k-point, without spin. A cell counts as relaxed if no force is over 0.15 eV/Å. A learned potential proposes how the ions follow a strain or a field, and directions in which it slides are pinned. That can leave one cell's modulus a fifth too high. The moduli are Voigt's averages, an upper bound. Neighbours are counted within 1.32 times the cation's usual distance to its three nearest anions, and their means are over the cations. The mean bond length averages each kind of bond's median. The formation energy is from the elements' crystals and molecules, whose runs had their own cutoff and k-meshes, with no correction. The electrons' responses are plain r²SCAN's. The spectrum is of independent electrons on a finer mesh, with the empty bands raised by HSE06's shift. Tauc's line is fitted where α is 30,000 to 200,000 per cm, and no gap is given where it ends well below the cells' lowest transitions. The index is at 633 nm, from ε∞ in a finite field, with that spectrum's dispersion.", "check_against_measurements": {"summary": "Against measurements on dense films and bulk glasses of oxides and oxynitrides, this method's mean error, and its root-mean-square error in a change, were: density 1% low and 5% (45 cases); Young's modulus 18% low and 21% (29 cases); index 1% high and 3% (34 cases); dielectric constant κ 3% low and 37% (76 cases); Tauc gap 13% low and 23% (31 cases, and 1 with no value). Over amorphous materials of all sorts, they were 1% high and 2% for 50 bond lengths, and 1% high and 13% for 53 coordination numbers. No formation energy or thermal conductivity was compared.", "properties": {"density": {"bar": "met", "least_change_taken_as_resolved": "12%"}, "Young's modulus": {"bar": "missed, with an error in a change of 21% (23% among films), against a bar of 11% and 64% for predicting no change", "least_change_taken_as_resolved": "26%"}, "refractive index": {"bar": "missed, with an error in a change of 4.1% among films, against a bar of 3.5% and 19% for predicting no change", "least_change_taken_as_resolved": "7%"}, "dielectric constant κ": {"bar": "missed, with an error in a change of 37% (45% among films), against a bar of 15% and 90% for predicting no change", "least_change_taken_as_resolved": "45%"}, "Tauc gap": {"bar": "missed, with an error in a change of 23%, against a bar of 9% and 39% for predicting no change", "least_change_taken_as_resolved": "26%"}, "mean bond length": {"bar": "missed, with an error in a change of 2.7% among films, against a bar of 2% and 22% for predicting no change", "least_change_taken_as_resolved": "4%"}, "mean coordination number": {"bar": "missed, with an error in a change of 13% (15% among films), against a bar of 10% and 69% for predicting no change", "least_change_taken_as_resolved": "17%"}}}, "atoms_in_the_cell": {"Al": 24, "O": 64, "Si": 14}, "density_g_per_cm3": 2.859, "youngs_modulus_gpa": 106.358, "mean_coordination": 4.342, "mean_bond_length_angstrom": 1.753, "formation_energy_ev_per_atom": -3.098, "bulk_modulus_gpa": 62.1, "shear_modulus_gpa": 43.785, "failures": [], "structure_from_the_learned_potential": {"cubic_cell_side_angstrom": 10.642, "positions_angstrom": {"Al": [[3.429, 10.277, 6.626], [8.62, 3.731, 2.299], [7.214, 9.089, 7.999], [2.559, 1.354, 1.391], [5.083, 1.136, 1.989], [5.58, 7.953, 3.886], [6.117, 0.386, 4.953], [6.061, 1.498, 7.518], [7.608, 6.056, 4.375], [7.655, 3.257, 6.137], [0.673, 2.637, 3.274], [8.385, 9.144, 3.565], [6.061, 3.35, 3.68], [4.215, 3.083, 9.955], [9.275, 10.277, 5.767], [1.074, 9.025, 4.935], [1.761, 4.637, 9.395], [2.028, 10.554, 8.943], [5.84, 0.431, 9.969], [0.222, 1.523, 10.595], [0.008, 7.289, 10.241], [6.984, 4.585, 8.759], [3.513, 9.441, 3.511], [1.936, 7.54, 7.736]], "O": [[2.611, 0.953, 7.592], [2.364, 2.992, 3.471], [6.577, 0.922, 0.918], [0.245, 10.517, 8.99], [3.974, 6.671, 6.715], [8.518, 2.004, 2.609], [6.81, 0.082, 8.548], [5.771, 4.025, 10.122], [2.467, 5.221, 4.95], [2.026, 5.982, 8.376], [6.539, 8.249, 0.731], [3.529, 0.284, 2.403], [9.224, 1.019, 0.221], [0.212, 1.766, 4.677], [7.199, 5.833, 0.113], [7.182, 4.232, 4.708], [8.339, 10.04, 2.118], [2.755, 9.171, 8.012], [4.992, 0.389, 6.489], [9.308, 6.21, 4.918], [0.877, 1.852, 1.688], [9.077, 3.809, 0.667], [4.616, 4.157, 4.016], [4.69, 9.887, 10.539], [10.328, 4.11, 3.195], [4.074, 7.285, 10.59], [4.075, 2.232, 0.927], [6.119, 6.647, 5.226], [0.254, 5.517, 10.177], [3.356, 2.951, 5.993], [0.192, 6.757, 2.824], [5.222, 9.67, 4.218], [6.846, 1.739, 5.855], [0.388, 3.16, 9.735], [4.982, 5.537, 1.584], [5.746, 1.607, 3.533], [0.925, 2.856, 7.015], [1.173, 8.064, 0.629], [6.717, 3.776, 2.019], [7.71, 10.145, 4.907], [3.845, 7.522, 4.288], [3.11, 4.684, 10.629], [5.916, 8.406, 7.091], [2.663, 9.955, 5.085], [1.795, 8.719, 3.171], [9.989, 9.269, 4.398], [7.643, 7.87, 9.103], [6.804, 3.176, 7.721], [8.843, 9.316, 7.322], [0.459, 9.678, 6.527], [9.329, 3.573, 6.044], [8.733, 4.614, 8.876], [5.002, 1.711, 9.074], [4.559, 8.471, 2.238], [9.48, 1.091, 6.7], [8.416, 5.477, 2.77], [2.904, 3.324, 8.655], [1.726, 7.524, 5.891], [1.979, 0.844, 10.417], [6.25, 5.801, 7.782], [2.551, 6.36, 1.979], [7.32, 7.724, 3.481], [0.268, 7.984, 8.56], [9.184, 7.523, 0.463]], "Si": [[1.423, 7.524, 2.117], [4.943, 8.487, 0.672], [3.613, 5.99, 0.843], [9.89, 5.679, 3.519], [3.044, 6.662, 5.371], [2.464, 2.557, 7.269], [10.355, 9.417, 7.931], [9.797, 4.275, 10.002], [10.31, 2.326, 6.099], [8.257, 0.851, 1.495], [5.614, 6.856, 6.79], [6.212, 4.807, 0.868], [3.189, 3.799, 4.577], [7.684, 7.414, 10.61]]}}, "structure_relaxed_by_dft": {"cubic_cell_side_angstrom": 10.624, "positions_angstrom": {"Al": [[3.443, 10.254, 6.614], [8.603, 3.725, 2.288], [7.203, 9.085, 7.978], [2.547, 1.354, 1.396], [5.071, 1.136, 1.988], [5.563, 7.944, 3.878], [6.109, 0.394, 4.945], [6.054, 1.511, 7.506], [7.589, 6.057, 4.378], [7.639, 3.276, 6.141], [0.644, 2.609, 3.26], [8.374, 9.13, 3.56], [6.058, 3.336, 3.689], [4.203, 3.078, 9.94], [9.277, 10.28, 5.751], [1.076, 9.018, 4.924], [1.765, 4.622, 9.379], [2.05, 10.53, 8.934], [5.829, 0.434, 9.945], [0.223, 1.487, 10.55], [0.021, 7.273, 10.213], [6.975, 4.592, 8.768], [3.509, 9.431, 3.505], [1.947, 7.52, 7.719]], "O": [[2.616, 0.942, 7.577], [2.333, 2.97, 3.475], [6.561, 0.919, 0.915], [0.257, 10.513, 8.983], [3.945, 6.661, 6.71], [8.51, 1.997, 2.602], [6.81, 0.094, 8.531], [5.758, 4.009, 10.111], [2.45, 5.202, 4.942], [2.029, 5.969, 8.367], [6.523, 8.216, 0.726], [3.522, 0.286, 2.405], [9.196, 1.013, 0.198], [0.179, 1.734, 4.668], [7.19, 5.81, 0.084], [7.157, 4.248, 4.715], [8.327, 10.013, 2.105], [2.761, 9.148, 7.992], [4.996, 0.397, 6.479], [9.29, 6.205, 4.922], [0.857, 1.833, 1.674], [9.056, 3.811, 0.659], [4.603, 4.141, 3.984], [4.679, 9.865, 10.501], [10.297, 4.093, 3.193], [4.057, 7.264, 10.565], [4.065, 2.23, 0.931], [6.106, 6.65, 5.237], [0.266, 5.499, 10.163], [3.373, 2.944, 5.982], [0.188, 6.736, 2.815], [5.214, 9.656, 4.22], [6.831, 1.765, 5.834], [0.394, 3.139, 9.712], [4.988, 5.541, 1.591], [5.743, 1.597, 3.525], [0.936, 2.852, 6.982], [1.177, 8.053, 0.626], [6.707, 3.763, 2.026], [7.707, 10.145, 4.896], [3.838, 7.502, 4.279], [3.109, 4.66, 10.62], [5.876, 8.404, 7.104], [2.665, 9.939, 5.08], [1.794, 8.702, 3.172], [9.976, 9.251, 4.385], [7.638, 7.862, 9.075], [6.794, 3.184, 7.723], [8.83, 9.305, 7.3], [0.458, 9.689, 6.507], [9.315, 3.58, 6.029], [8.73, 4.613, 8.843], [4.994, 1.713, 9.056], [4.546, 8.461, 2.23], [9.455, 1.1, 6.722], [8.391, 5.472, 2.767], [2.903, 3.314, 8.639], [1.709, 7.512, 5.877], [1.998, 0.838, 10.402], [6.215, 5.794, 7.792], [2.548, 6.341, 1.986], [7.302, 7.717, 3.486], [0.279, 7.981, 8.541], [9.176, 7.502, 0.456]], "Si": [[1.42, 7.509, 2.116], [4.928, 8.467, 0.664], [3.609, 5.971, 0.849], [9.868, 5.665, 3.522], [3.025, 6.645, 5.355], [2.472, 2.546, 7.253], [10.34, 9.414, 7.916], [9.787, 4.26, 9.974], [10.285, 2.323, 6.095], [8.239, 0.846, 1.482], [5.586, 6.849, 6.797], [6.207, 4.792, 0.871], [3.18, 3.784, 4.562], [7.676, 7.395, 10.582]]}}, "run_times": ["melt and quench on the learned potential PET-MAD-S 1.6 (with VASP's single points, to correct its pressure), 6 runs (102 atoms): 2,758 to 7,194 s each on 4 vCPUs (AMD EPYC, Intel Xeon).", "r²SCAN+rVV10 relaxation in VASP, 6 runs (102 atoms): 183 to 449 s each on 16 vCPUs (AMD EPYC, Intel Xeon).", "r²SCAN response to a field in VASP, 4 runs (102 atoms): 922 to 1,826 s each on 16 vCPUs (AMD EPYC).", "r²SCAN+rVV10 force constants in VASP, 4 runs (102 atoms): 426 to 486 s each on 16 vCPUs (AMD EPYC, Intel Xeon).", "r²SCAN+rVV10 elastic constants in VASP, 6 runs (102 atoms): 752 to 1,011 s each on 16 vCPUs (AMD EPYC).", "HSE06 levels in VASP, 4 runs (102 atoms): 116 to 125 s each on 16 vCPUs (AMD EPYC).", "r²SCAN optical spectrum in VASP, 4 runs (102 atoms): 314 to 510 s each on 16 vCPUs (AMD EPYC, Intel Xeon)."]}